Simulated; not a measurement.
{"formula": "KCoVCl6", "space_group": "C2", "property": "electric field gradients and quadrupole couplings", "method": {"name": "r²SCAN+U+rVV10 (U = 2.3 eV on Co and 1 eV on V)", "program": "dft", "known_error": "In our tests on 74 crystals, none a known magnet or with a U, 83 quadrupole couplings lay typically 10% from the measured ones, but small ones can be far off, and in four salts with nearly degenerate d orbitals Fe's Mössbauer splittings were mostly 1.6 to 3 times too large."}, "notes": ["The gradients are for atoms at rest. Vzz is the tensor's principal value of largest size. A coupling is the size of eQVzz/h, for the isotope's tabulated quadrupole moment Q (Stone, IAEA, INDC(NDS)-0833, 2021). A site's number counts its element's sites in the structure's order.", "The gradients are those of the magnetic state, whose order, uneven filling of the orbitals or slight distortion can give a site a gradient or an asymmetry that the structure's symmetry forbids. Where it makes a site's atoms differ, the largest is given. An NQR line leaves out the hyperfine field of that order, which would split it.", "The remaining notes are on the crystal's structure and ground state.", "In our tests on five chlorides and bromides, the gap in r²SCAN with a U was up to 1.5 eV too narrow.", "r²SCAN+U+rVV10 can choose the wrong magnetic order, or give one to a crystal that really has none.", "With a U, an order of the d orbitals can distort a crystal far more than it really does."], "caution": "Some of these results are doubtful; see the notes after them.", "values": {"sites": {"K": {"Vzz_1e21_V_per_m2": -1.11, "asymmetry": 0.08, "isotope": "39K", "quadrupole_coupling_size_MHz": 1.62, "highest_NQR_line_MHz": 0.813}, "Co": {"Vzz_1e21_V_per_m2": 8.17, "asymmetry": 0.31, "isotope": "59Co", "quadrupole_coupling_size_MHz": 83.0, "highest_NQR_line_MHz": 17.6}, "V": {"Vzz_1e21_V_per_m2": 6.68, "asymmetry": 0.89, "isotope": "51V", "quadrupole_coupling_size_MHz": 8.4, "highest_NQR_line_MHz": 1.65}, "Cl1": {"Vzz_1e21_V_per_m2": -9.1, "asymmetry": 0.59, "Vzz_axis": "at 88° to its shortest bond (to V)", "isotope": "35Cl", "quadrupole_coupling_size_MHz": 18.0, "highest_NQR_line_MHz": 9.5}, "Cl2": {"Vzz_1e21_V_per_m2": -7.29, "asymmetry": 0.81, "Vzz_axis": "at 89° to its shortest bond (to V)", "isotope": "35Cl", "quadrupole_coupling_size_MHz": 14.4, "highest_NQR_line_MHz": 7.95}, "Cl3": {"Vzz_1e21_V_per_m2": -8.31, "asymmetry": 0.64, "Vzz_axis": "at 89° to its shortest bond (to V)", "isotope": "35Cl", "quadrupole_coupling_size_MHz": 16.4, "highest_NQR_line_MHz": 8.75}}}, "structure": {"cell": {"a": 6.27, "b": 10.855, "c": 6.785, "beta": 90.62}, "sites": [["K", "2a", 0, 0, 0], ["Co", "2b", 0, 0.6673, 0.5], ["V", "2b", 0, 0.3324, 0.5], ["Cl", "4c", 0.1222, 0.4975, 0.7073], ["Cl", "4c", 0.1803, 0.1879, 0.7044], ["Cl", "4c", 0.1878, 0.8183, 0.7019]], "relaxed_in": "r²SCAN+U+rVV10 (U = 2.3 eV on Co and 1 eV on V)", "starting_structure": "a calculated one from the Alexandria database"}, "ground_state": {"method": "r²SCAN+U+rVV10", "program": "dft", "energy_above_hull_meV_per_atom": 15, "magnetic_order": "ferrimagnetic", "kind_of_order_is_decided_in_this_method": false}, "notes_on_the_results": {"notes": ["By Löwdin's projections, Cl1's p orbital along the axis of Vzz holds 1.95 electrons, and the two across it 1.81 each on average; Cl2's p orbital along the axis of Vzz holds 1.93 electrons, and the two across it 1.81 each on average; Cl3's p orbital along the axis of Vzz holds 1.95 electrons, and the two across it 1.81 each on average. These counts move charge from anions to cations, so they compare only between sites with like neighbours, and to about 0.03 electron. In our tests an imbalance of under 0.2 electron followed the gradient poorly.", "Where the asymmetry is near 1, Vzz's sign and axis say little.", "The remaining notes are on the crystal's structure and ground state.", "The crystal's relaxation began in space group P312 with 9 atoms in the primitive cell, and didn't keep that symmetry.", "The magnetic order is undecided, since the lowest states are too close to rank with confidence.", "The gap depends on the order: in r²SCAN+U+rVV10 and on the same k-points, another state, with opposed spins and no net moment, has a gap that is 0.06 eV wider.", "The electrons with a U may settle in several states, and this is the lowest that a search found in this cell."]}, "run_times": {"this_property": ["r²SCAN+U+rVV10 single point with electric field gradients (9 atoms, 192 k-points, spin-polarised): 53 s on 16 vCPUs (Intel Xeon).", "r²SCAN+U+rVV10 single point (9 atoms, 192 k-points, spin-polarised): 60 s on 16 vCPUs (Intel Xeon).", "Together these used 30 vCPU-minutes."]}}